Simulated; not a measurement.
{"formula": "Sr2AcPaSb4", "space_group": "P2/m", "property": "spin–orbit splittings at the band edges", "method": {"name": "r²SCAN with spin–orbit coupling", "program": "dft", "known_error": "In our tests on 11 semiconductors with no atom heavier than tellurium, r²SCAN's split-off energies were typically 5% under the measured ones (in Carrier and Wei, arXiv:cond-mat/0403409), while its gaps are usually too narrow, and its spin splittings have had only one test against measurement (Sakano et al., arXiv:1205.3005)."}, "notes": ["The bands, and so the gap, were made self-consistent with spin–orbit coupling, with no atom moved.", "The crystal has an inversion, which with time reversal keeps every level twofold, so no band's spins are split.", "Coordinates of k are in the reciprocal axes of the conventional cell.", "The remaining notes are on the crystal's structure and ground state.", "Few compounds of Pa have been made, so a missing competing phase is likelier than usual.", "The ground state's two gaps alone don't show whether spin–orbit coupling has inverted the bands.", "With spin–orbit coupling a gap in r²SCAN+rVV10 is usually too narrow, unless the bands are inverted, so it needn't be nearer the real one than the gap without."], "caution": "Some of these results are doubtful; see the notes after them.", "values": {"r²SCAN_gap_without_the_coupling_eV": 0.43, "r²SCAN_gap_with_the_coupling_eV": 0.28, "valence_top_at": "zone-boundary point k = (0.5, 0, −0.5)", "conduction_bottom_at": "near k = (0.25, 0.5, 0.42)", "valence_spin_splitting_meV": 0, "valence_spin_splitting_coefficient_α_eV_Å": 0, "conduction_spin_splitting_meV": 0, "conduction_spin_splitting_coefficient_α_eV_Å": 0}, "structure": {"cell": {"a": 8.056, "b": 4.651, "c": 8.053, "beta": 109.3}, "sites": [["Sr", "1a", 0, 0, 0], ["Sr", "1e", 0.5, 0.5, 0], ["Ac", "1f", 0, 0.5, 0.5], ["Pa", "1g", 0.5, 0, 0.5], ["Sb", "2m", 0.2678, 0, 0.7345], ["Sb", "2n", 0.2773, 0.5, 0.2752]], "relaxed_in": "r²SCAN+rVV10", "starting_structure": "a calculated one from the Alexandria database"}, "ground_state": {"method": "r²SCAN+rVV10", "program": "dft", "energy_above_hull_meV_per_atom": 33, "magnetic_order": "none"}, "notes_on_the_results": {"notes": ["In so narrow a gap the coupling may have inverted the bands, which this calculation doesn't check.", "Without the coupling, the conduction edge at Γ has three levels within 291 meV. With it, the second pair of levels there lies 147 meV higher than the first, and the third 593 meV higher. The closest fit to one threefold level has a split-off energy of 479 meV, with the reverse of the coupling's sign in p orbitals. That doesn't count as a value, since they may be unrelated f levels of Ac or Pa.", "Without the coupling, the valence edge isn't a threefold level that lies clear of the other bands, so it gets no split-off energy.", "The remaining notes are on the crystal's structure and ground state.", "In r²SCAN+rVV10, a gap as narrow as this crystal's is often half the real one, or less."]}, "run_times": {"this_property": ["r²SCAN single point, 2 runs (8 atoms): 19 s (32 k-points) and 40 s (128 k-points) on 4 vCPUs (Intel Xeon).", "r²SCAN single point with band energies (8 atoms, 80 k-points, bands at 137 k-points): 33 s on 16 vCPUs (Intel Xeon).", "r²SCAN single point with band energies (8 atoms, 80 k-points, bands at 10 k-points): 28 s on 4 vCPUs (Intel Xeon).", "r²SCAN+SOC single point with band energies (8 atoms, 54 k-points, with a search for the band edges over many further k-points): 6.9 min on 16 vCPUs (Intel Xeon).", "Together these used 2.1 vCPU-hours."]}}